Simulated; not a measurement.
{"formula": "Sc5Au3", "space_group": "P6_3/mcm", "property": "optical response and colour of a metal", "method": {"name": "r²SCAN", "program": "dft", "known_error": "In our tests on 21 metals, its reflectance near 633 nm missed the measured one by 4 percentage points in the median, but by 19 to 28 in copper, TiN and AuAl₂, and in an earlier test by 38 in VN."}, "notes": ["The spectrum is that of independent particles, without local fields or spin–orbit coupling. The free electrons' damping isn't calculated, but taken as 0.1 eV. The transitions between bands are smeared by 0.1 eV, and their lifetimes, which would smooth peaks and dips, are left out.", "A reflectance is a flat surface's at normal incidence, and the colour is that of its mirror reflection in daylight. They and ε are means over polarisations. The film is free-standing and has that mean ε, and the sunlight is AM1.5G. The sphere is far smaller than the wavelength, and a value for a range is a mean over photon energy. The dip is the lowest clear local minimum from 390 to 750 nm, and its place is only rough.", "r²SCAN puts the filled d bands of Au too high, so any transitions from them begin too low, in a true metal by some tenths of an eV.", "The lowest plasmon is taken as the first energy at which ε₁ rises through zero with an ε₂ under 2, or under 5 if that zero is sharp. The strongest peak of energy loss can lie far higher. Over 8 eV ε₁ often grazes zero, so the plasmon can be many eV wide, and another zero could have counted. Its energy hasn't been tested against measurement."], "values": {"unscreened_plasma_energy_of_free_electrons_eV": 1.73, "least_unscreened_plasma_energy_over_polarisations_eV": 1.64, "polarisation_of_plasmon_and_onset": "along c", "lowest_plasmon_eV": 11.3, "interband_onset_eV": null, "reflectance_percent": {"450 nm": 43, "550 nm": 48, "633 nm": 55, "650 nm": 54}, "permittivity_at_633_nm": {"ε1": -1.7, "ε2": 17}, "dip_in_reflectance": {"wavelength_nm": 440, "reflectance_percent": 42}, "interband_ε2": {"0.5 eV": 87, "0.75 eV": 42, "1 eV": 44, "1.25 eV": 29, "1.5 eV": 19, "2 eV": 16, "3 eV": 12, "5 eV": 6.2}, "plasmonic_quality_−ε1/ε2_at_633_nm": 0.1, "colour_CIELAB": {"L*": 75, "a*": 5, "b*": 5, "C*": 7}, "sunlight_absorbed_by_an_opaque_piece_percent": 44, "daylight_through_a_10_nm_film_percent": 32, "width_of_hyperbolic_range_eV": 0.0, "absorption_of_a_small_sphere_in_water_um2_per_um3": {"400 to 700 nm": 20, "700 to 1350 nm": 6.1}, "mean_interband_ε2_from_800_to_2500_nm": 39}, "structure": {"cell": {"a": 8.269, "c": 5.588}, "sites": [["Sc", "4d", "1/3", "2/3", 0], ["Sc", "6g", 0.2428, 0, 0.25], ["Au", "6g", 0.6023, 0, 0.25]], "relaxed_in": "r²SCAN", "starting_structure": "a calculated one from the Alexandria database"}, "ground_state": {"method": "r²SCAN", "program": "dft", "energy_above_hull_meV_per_atom": 62, "magnetic_order": "none"}, "notes_on_the_results": {"notes": ["The free electrons' plasma energy is 1.73 eV (1.6 across c and 1.9 along c). The plasmon is given for light polarised along c, where the crystal conducts best. That polarisation's ε₁ first rises through zero at 0.15 eV, but with an ε₂ of 213 that is too damped to count as a plasmon. The lowest zero that is sharp, or has little loss, is the plasmon at 11.30 eV.", "Up to 8 eV, the mean ε₂ of the transitions between bands has a local peak of 8.8 at 5.8 eV. For light polarised along c, the ε₂ of the transitions between bands is already over 1 at 0.3 eV, the lowest energy that is looked at, so no onset is given. A clear window, in which it stays under 1 just above the plasmon, is looked for only where the plasmon lies under 5 eV.", "At 633 nm, by axis, ε is −4.5 + 13i across c and 3.7 + 24i along c.", "Between 0.5 and 5 eV, a small sphere of it in water absorbs with its most prominent peak at 4.12 eV, where its cross-section for each volume is 56 μm² per μm³ and ε is −2.6 + 7.1i for the polarisation that absorbs most. The sphere's plasmon needs ε₁ near −3.5 and a small ε₂.", "From 4.04 eV to 4.90 eV, ε₁ is negative for one polarisation and positive for another, and that is the widest of several such stretches. But to count as hyperbolic it has to be larger in size than ε₂ in both, and no such range is 0.05 eV wide. Within that stretch it comes nearest at 4.76 eV, where ε is 2.7 + 5.3i across c and −1.5 + 6.3i along c."]}, "run_times": {"this_property": ["r²SCAN single point with independent-particle optics (16 atoms, 216 k-points, 259 bands, k·p interpolation between the k-points): 3.2 min on 4 vCPUs (Intel Xeon)."]}}